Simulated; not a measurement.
{"formula": "K4CaU3O12", "space_group": "Im-3m", "property": "band gap", "method": {"name": "HSE06, without phonons or spin–orbit coupling, but for the values that name the coupling", "program": "dft", "known_error": "In our three tests on gaps that end in an empty f level, HSE06 without spin–orbit coupling lay 0 to 1.1 eV above the measured optical gap."}, "notes": ["Whether the gap is direct is left open, since the calculated cell is nearly 4 copies of a smaller one, whose bands it folds together.", "The change that spin–orbit coupling makes to the gap is from HSE06 made self-consistent with it."], "structure": {"cell": {"a": 8.602}, "sites": [["K", "8c", 0.25, 0.25, 0.25], ["Ca", "2a", 0, 0, 0], ["U", "6b", 0, 0.5, 0.5], ["O", "12d", 0.25, 0, 0.5], ["O", "12e", 0.2734, 0, 0]], "relaxed_in": "r²SCAN", "starting_structure": "a measured one from the Crystallography Open Database"}, "values": {"band_gap_eV": 4.04, "gap_type": null, "least_direct_gap_eV": null, "band_gap_with_spin_orbit_eV": 3.26}, "ground_state": {"method": "r²SCAN", "program": "dft", "energy_above_hull_meV_per_atom": 0, "band_gap_eV": 2.4, "band_gap_with_spin_orbit_eV": 1.8, "magnetic_order": "none"}, "run_times": {"this_property": ["HSE06 single point with band energies, 2 runs (20 atoms, 3×3×3 k-mesh): 38 s (bands at 1 k-point) and 62 s (bands at 3 k-points) on 16 vCPUs (AMD EPYC).", "HSE06+SOC single point with band energies (20 atoms, 3×3×3 k-mesh, bands at 1 k-point): 2.3 min on 32 vCPUs (AMD EPYC).", "Together these used 1.7 vCPU-hours."]}}